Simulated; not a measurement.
{"formula": "PbIn2NpCl8", "space_group": "P2/m", "property": "orbital make-up of the electronic states", "method": {"name": "r²SCAN+U (U = 1 eV on Np), with Löwdin's projections of the states", "program": "dft", "known_error": "We haven't tested it with a U on an f shell, and without a U another choice of orbitals often changes a share by 10 to 60% of itself, and typically moves a centre by 0.1 eV, or by 0.3 for an early metal's d and 0.7 for a metal's p."}, "notes": ["The DFT code projects the states on free atoms' orbitals, made orthogonal by Löwdin's method, and our own script averages over energy, so counts and shares are approximate.", "A shell's centre is the mean energy of the middle 80% of its filled states, over all its element's atoms, and its marks are the means around their 10% and 90% points. Its count includes its share of the bonds, so a formally empty shell has one too.", "Energies are from the valence-band top, and states are counted down to −12 eV, or −17 for Pb 6s, Pb 6p, In 5s, In 5p, Np 6d and Cl 3p. A shell may have gaps between its marks, so its centre is a mean and needn't be a level. Weight in a distant band can pull a mark far out, and the centre too.", "The U lowers the filled states of the shell that it acts on and raises the empty ones, so these figures depend on its size.", "In reality the 5f states of Np are much changed by spin–orbit coupling and by correlation, which are left out, so their figures are only a rough guide.", "The shares of the highest filled and the lowest empty state are means over any states that are degenerate with them. Those within 0.3 eV can differ, since a flatter band nearby can outweigh that state.", "The rest of the states lies in shells that aren't named, such as most elements' outer s, or in no orbital, as between the atoms. Most metals' empty p shells aren't projected on, so their neighbours' counts and shares take in part of that weight.", "The d shell of Np is wide enough to take in part of the neighbours' states, so its weight in the filled states can be too high.", "These states are calculated without spin–orbit coupling, which would split In 5p and Pb 6p.", "The remaining notes are on the crystal's structure and ground state.", "The ground state's moments on neptunium are the spins alone, without the orbital moments that spin–orbit coupling brings. The real moments on neptunium, and their order, may be quite different, or they may vanish.", "r²SCAN+U can choose the wrong magnetic order, or give one to a crystal that really has none."], "caution": "The crystal's structure or ground state is in some doubt; see the notes after the results.", "values": {"filled_shells": {"Pb 6s": {"electrons_per_atom": 2.0, "centre_eV": -7.04, "lower_mark_eV": -8.1, "upper_mark_eV": -1.8}, "Pb 6p": {"electrons_per_atom": 1.2, "centre_eV": null, "lower_mark_eV": null, "upper_mark_eV": -2.2}, "In 5s": {"electrons_per_atom": 1.9, "centre_eV": -1.9, "lower_mark_eV": -4.4, "upper_mark_eV": -0.1}, "In 5p": {"electrons_per_atom": 0.7, "centre_eV": null, "lower_mark_eV": null, "upper_mark_eV": -1.4}, "Np 6d": {"electrons_per_atom": 2.1, "centre_eV": null, "lower_mark_eV": null, "upper_mark_eV": -2.7}, "Np 5f": {"electrons_per_atom": 3.8, "centre_eV": -2.0, "lower_mark_eV": -3.0, "upper_mark_eV": -1.3}, "Cl 3p": {"electrons_per_atom": 5.4, "centre_eV": -2.82, "lower_mark_eV": -4.1, "upper_mark_eV": -1.7}}, "shares_within_0.3_eV_of_the_valence_band_top_percent": {"In 5s": 50, "Cl 3p": 40, "Np 5f": 3, "In 5p": 3, "Np 6d": 1, "Pb 6p": 1, "Pb 6s": 1, "the rest": 2}, "shares_within_0.3_eV_of_the_conduction_band_bottom_percent": {"Np 5f": 84, "Cl 3p": 13, "In 5s": 1, "In 5p": 1, "the rest": 2}, "shares_of_the_highest_filled_state_percent": {"In 5s": 53, "Cl 3p": 42, "In 5p": 2, "Np 6d": 2, "the rest": 1}, "shares_of_the_lowest_empty_state_percent": {"Np 5f": 80, "Cl 3p": 16, "In 5s": 1, "In 5p": 1, "the rest": 2}}, "structure": {"cell": {"a": 7.314, "b": 8.6, "c": 6.59, "beta": 94.27}, "sites": [["Pb", "1a", 0, 0, 0], ["In", "2l", 0.5, 0.2469, 0.5], ["Np", "1b", 0, 0.5, 0], ["Cl", "2m", 0.2497, 0, 0.3564], ["Cl", "2n", 0.1881, 0.5, 0.3429], ["Cl", "4o", 0.2116, 0.2727, 0.8743]], "relaxed_in": "r²SCAN+U (U = 1 eV on Np)", "starting_structure": "a calculated one from the Alexandria database"}, "ground_state": {"method": "r²SCAN+U", "program": "dft", "energy_above_hull_meV_per_atom": 134, "magnetic_order": "antiferromagnetic", "kind_of_order_is_decided_in_this_method": false}, "notes_on_the_results": {"notes": ["Part of Pb 6p lies far down, among the s bands, which pull its lower mark down to −14.9 eV, and can pull its centre too, which comes out at −4.90 eV, so neither is given as a value.", "Part of In 5p lies far down, among the s bands, which pull its lower mark down to −14.8 eV, and can pull its centre too, which comes out at −5.00 eV, so neither is given as a value.", "Part of Np 6d lies far down, among the s bands, which pull its lower mark down to −15.2 eV, and can pull its centre too, which comes out at −5.74 eV, so neither is given as a value.", "The remaining notes are on the crystal's structure and ground state.", "The magnetic order is undecided, since the lowest states are too close to rank with confidence.", "The gap depends on the order: in r²SCAN+U and on the same k-points, another state, with a net moment of 3.0 μB per formula unit, has a gap that is 0.08 eV narrower.", "The electrons with a U may settle in several states, and this is the lowest that a search found in this cell."]}, "run_times": {"this_property": ["r²SCAN+U single point with density of states (24 atoms, 36 k-points, 288-point k-mesh for the density of states, spin-polarised): 3.4 min on 16 vCPUs (Intel Xeon)."]}}